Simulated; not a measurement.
{"formula": "KBH4", "space_group": "P4_2/nmc", "property": "point defect", "of": {"defect": "interstitial B"}, "method": {"name": "DD-RSH-CAM supercell at one k-point, with the atoms held where r²SCAN left them after a search in PBEsol, and corrected for its size", "program": "VASP 6.6.1, with our DFT code for the band gap and the permittivities, and pydefect 0.10.1 for the correction"}, "notes": ["Each charge's spin was chosen at a k-point that splits degenerate levels, and in PBEsol unless another came close there, so a higher one may be the true one. Only its likeliest places were calculated, so a lower one may have been missed. Only the nearest neighbours are listed, so longer bonds may be left out.", "The remaining notes are on the crystal's structure and ground state.", "The gap in r²SCAN is typically 20 to 30% too narrow, by our tests."], "caution": "Some of these results are doubtful; see the notes after them.", "values": {"host_band_gap_eV": 10.0, "stable_charges": [3, 1, 0, -1], "further_charges_may_be_stable": true, "transition_levels": [{"charges": "+3/+1", "above_valence_band_eV": 2.88, "below_conduction_band_eV": 7.12}, {"charges": "+1/0", "above_valence_band_eV": 5.8, "below_conduction_band_eV": 4.2}, {"charges": "0/-1", "above_valence_band_eV": 6.65, "below_conduction_band_eV": 3.36}]}, "structure": {"origin_choice": 2, "cell": {"a": 4.676, "c": 6.555}, "sites": [["K", "2a", 0.75, 0.25, 0.75], ["B", "2b", 0.75, 0.25, 0.25], ["H", "8g", 0.25, 0.5362, 0.6423]], "relaxed_in": "r²SCAN", "starting_structure": "a measured one, of the deuterated compound, from the Crystallography Open Database"}, "ground_state": {"method": "r²SCAN", "program": "our DFT code", "energy_above_hull_meV_per_atom": 0, "magnetic_order": "none"}, "notes_on_the_results": {"notes": ["Charges from +3 to −3 were calculated, in a supercell of 96 atoms whose images lie 11.4 Å apart. There, at one mean-value k-point, away from Γ, VASP relaxed about 37 defect structures with PBEsol, and then, with r²SCAN, the best at each charge that the defect held. A relaxation stops, often at its first step in the second functional, once it is predicted to gain under 4 meV more in the first or 8 meV in the second, and that gain is counted. One that runs out of steps may have up to 50 meV left. The size correction (after Kumagai and Oba) uses a static permittivity of 4.2 to 4.6 by axis.", "VASP then ran DD-RSH-CAM on eight of the defect's structures and on the perfect cell, with the atoms held. Those are the states that were stable in r²SCAN or might become so, and the hybrid hasn't tested any other charge. The valence-band top is the perfect cell's highest level, moved by r²SCAN's step from its k-point to the true top, and the gap of 10.0 eV is DD-RSH-CAM's by our DFT code. DD-RSH-CAM's share of exact exchange falls from 100% at short range to 44% at long range, which is the inverse of the crystal's electronic permittivity, and is half way between at 0.4 Å.", "As the Fermi level rises through the gap, the defect's charge goes from +3 to +1, then 0, then −1. (+3/+1) lies 2.88 eV above the valence-band top and 7.12 eV below the conduction-band bottom. It takes more than one electron at once (negative U), and there the charge +2 lies 0.43 eV higher. (+1/0) lies 5.80 eV above the valence-band top and 4.20 eV below the conduction-band bottom. (0/−1) lies 6.65 eV above the valence-band top and 3.36 eV below the conduction-band bottom.", "Counting from the valence-band top, the study from r²SCAN's energies, in HSE06's gap of 7.4 eV, has (+3/+1) at 1.12 eV; (+1/0) at 4.04 eV; (0/−1) at 4.84 eV. That puts (+3/+1) 6.28 eV, (+1/0) 3.36 eV and (0/−1) 2.56 eV below HSE06's conduction-band bottom.", "At a charge of +3, it has 5 H at 1.26 to 1.45 Å, and 3 H atoms have moved 1.7 to 2.0 Å off their sites. At a charge of +1, it has 3 H at 1.19 to 1.32 Å, and 3 H atoms have moved 1.4 to 1.8 Å off their sites. At a charge of 0, with one unpaired electron and 77% of the atoms' spin on two B, it has 2 H at 1.21 Å, and 2 H atoms have moved 1.7 to 1.8 Å off their sites. At a charge of −1, it has 2 H at 1.23 Å, and 2 H atoms have moved 1.7 to 1.8 Å off their sites.", "In the study in r²SCAN, the last hole at a charge of +3 is bound hardly more deeply, if at all, than one that traps itself in the perfect crystal, which gains 1.51 eV with its self-interaction avoided. So it may belong or pass to the host, and that charge may not be stable.", "The search started with this B in the crystal's open spaces, in a bond, and sharing a site with an atom of each element, though the outermost charges may have begun only in the open spaces. Where that left a charge with several likely forms, r²SCAN relaxed each, and chose among them. At +2 the hybrid was also run on a form or spin that lay a little higher, and took the lower by its own energies. A lower form that none of the starts leads to isn't ruled out."], "on_the_method": {"known_error": "This sort of defect wasn't checked systematically, but donors' levels deeper than 0.1 eV were 0.4 eV from measured ones on average, and anion vacancies' 0.2 eV."}}, "run_times": {"this_property": ["Our DFT code, r²SCAN DFPT permittivity and Born charges with their ground state (12 atoms, 64 k-points, further k-points of its own for the field's response): 12 s on 4 vCPUs (AMD EPYC).", "Our DFT code, RPA@r²SCAN dielectric matrix at one q-point with its ground state (12 atoms, 4 k-points, 1,287 empty bands, 150 eV screening cutoff): 13 s on 16 vCPUs (AMD EPYC).", "Our DFT code, DD-RSH-CAM single point (12 atoms, 32 k-points): 11 s on 16 vCPUs (AMD EPYC).", "Our DFT code, DD-RSH-CAM's screened stand-in single point with band energies (12 atoms, 32 k-points, bands at 2 k-points): 18 s on 16 vCPUs (AMD EPYC).", "Our DFT code, r²SCAN single point (12 atoms, 64 k-points): 6 s on 4 vCPUs (AMD EPYC).", "Our DFT code, HSE06 single point with band energies (12 atoms, 32 k-points, bands at 2 k-points): 12 s on 16 vCPUs (AMD EPYC).", "Our DFT code, r²SCAN single point with band energies (12 atoms, 180 k-points, bands at 4 k-points): 8 s on 4 vCPUs (AMD EPYC).", "Our DFT code, r²SCAN DFPT Γ-point phonons, permittivity and Born charges with their ground state (12 atoms, 64 k-points, further k-points of its own for the field's response): 12 s on 16 vCPUs (AMD EPYC).", "pydefect, finite-size charge corrections, 59 runs: 2 to 5 s each on 4 vCPUs, summing to 2.5 min.", "Its runs, timed or not, include those on the perfect crystal, and the semilocal search for the defect's structures."]}}